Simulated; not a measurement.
{"property": "capture of carriers at a defect's level", "host": "rutile TiO₂", "formula": "TiO2", "space_group": "P4_2/mnm", "defect": "Rh on a site of Ti", "symbol": "Rh_Ti", "level": "(+2/+1)", "series": ["Capture at the levels of Rh_Ti in rutile TiO₂", "Capture at the (+2/+1) level of Rh_Ti in rutile TiO₂, alone and with a neighbouring defect", "Capture at the (+2/+1) level of defects on a site of Ti in rutile TiO₂", "Capture at the (+2/+1) level of Rh on a cation's site, in several hosts"], "method": "Every value is calculated by DFT, and not measured, in our plane-wave PAW DFT code. Each is under its method's name: the screened hybrid HSE06; DD-r²SCAN, which is r²SCAN with a share of 1/ε∞ = 0.143 of unscreened exact exchange; the middle-range hybrid HISS; or plain r²SCAN, whose gap is too narrow. The cell has 144 sites, on r²SCAN's lattice, with one mean-value k-point and smooth cutoffs centred on 510 eV (HSE06 and HISS) and 540 eV (DD-r²SCAN and r²SCAN). Each charge's start came from a search of many sites, shapes and spins in r²SCAN and HSE06. HSE06 relaxed those starts. To find two states that a downhill path joins, one charge's structure is then given the other charge and relaxed. Each method relaxed both states at those spins, and followed each along the line through the minima, with closed shells kept unpolarised. Lower electronic states were searched for at both minima's structures, and not at the other points. The points take a looser SCF tolerance than the default, which moved a test's energy by under 0.2 meV. Where the carrier leaves its orbital on the defect, the difference of the two curves is extended as a straight line. Levels have Kumagai and Oba's correction (Phys. Rev. B 89, 195205), and count from that method's own band edges. The ions beyond the cell are added, as a second vibration that a point charge displaces, to the relaxation energies, Huang–Rhys factors, light, barriers and cross-sections. Cross-sections follow Alkauskas, Yan and Van de Walle (Phys. Rev. B 90, 075202), on each method's anharmonic curves. All take HSE06's electron–phonon coupling with the bands within 26 meV of the edge, uncorrected for the cell's charge, and a point charge's Sommerfeld factor at HSE06's harmonic mean mass. That analysis is by our own code. There is no spin–orbit coupling, dispersion term, vibrational entropy or narrowing of the gap by vibrations.", "lab_check": {"result": "This kind missed most of the marks that were set before it was compared with measurements. Only its levels passed. The figures are HSE06's, mostly for Si, Ge and GaN, and no gate oxide or silicon nitride was checked.", "levels": "Passed in HSE06 and DD-r²SCAN, and missed in the other two. 55 of 57 were found, and missed by 0.13 eV on average (10% of the gap), and by up to 0.67. DD-r²SCAN's missed by 0.13, HISS's by 0.18 and r²SCAN's by 0.28. Differences within a host missed by 0.14 eV, which is 90% of their mean size, though those over 0.2 eV had the right sign in 93% of pairs. The only three in oxides (Ga₂O₃ and ZnO) were all about 0.4 eV too shallow (34 to 71% of their depth). HSE06's gaps of GaN and AlN are 8% too narrow, and the other hybrids' 5 to 16% too wide. Oxides' gaps may be further off.", "relaxation_energies": "Missed. 20 were too large by 0.17 eV on average (53% of the measured mean), as an offset and not a factor, and the other hybrids' were larger still. In GaN about 0.07 eV of that comes from how the measured ones are defined. Changes within a host were good to 28%, and those over 0.1 eV had the right sign in 96% of pairs. Ten phonon energies were 37% too low, largely as they leave out the ions beyond the cell.", "light": "Missed. All 16 energies were too low, by 0.45 eV on average (17%; DD-r²SCAN's missed by 12% and HISS's by 11%) and by up to 1.3 in ZnO, though changes over 0.2 eV within a host all had the right sign. Ten widths in GaN were within 11% on average, but their order was unreliable.", "cross_sections": "Missed badly. 30 of 44 got a value. The 16 that release under three times their relaxation energy were off by a median factor of 10, and by up to 10⁵. The other 14 were off by a median factor of about 6,000, and by up to 10¹⁰ or more, nearly all too low, as were all 7 at attractive centres.", "barriers": "Missed. The cross-sections' own had a value for only 11, which missed by 0.02 eV on average, or as much as their size. Of the 16 classical barriers on the curves, 8 were under 0.1 eV, and the rest were 0.12 to 2.3 eV. So a high barrier or a small cross-section here doesn't show that the real capture is slow."}, "known_error": "A random sample, of 69 levels of 25 defects, was repeated in HSE06 in a cell about twice as large, at one k-point. In gaps over 2 eV the levels moved by 0.3% of the gap on average, the relaxation energies by 1.5% of their mean and the barriers by 5% of theirs. In narrower gaps those were 1.3%, 7% and 27%, the last mostly in a few cases. Cross-sections typically moved under twofold, but at worst by over 10⁵ (in Ge). By the later, fuller set of those repeats, about one in nine distances between the minima, and one in seven Huang–Rhys factors, moved by 10% or more. Searching 26 crossings in all coordinates changed their barriers by about 20% of their mean, and lowered 5 by over 0.1 eV. In a small cell, VASP's HSE06 repeated 172 sums of the two relaxation energies to 0.3% of their mean in the wider gaps, and to 0.5% in the narrower. In one more it ended in another electronic state, and was 55% higher. A barrier that rests on an extended curve is rough. Searching 47 defects again, with three times the random moves, found a state that was over 0.1 eV lower at 5 of their 154 stable charges (3%), all in oxides.", "definitions": "Q is the mass-weighted distance along the straight line from the higher charge's minimum (x = 0) to the lower's (x = 1). A charge's relaxation energy is its energy at the other's structure above its own minimum. Its phonon energy is from the cell's curvature along Q about that minimum, and its Huang–Rhys factor counts the phonons in its relaxation. A barrier on the curves is the least classical energy at which the two states meet, with the carrier at its band's edge. Tunnelling or a crossing off the line can make a real activation energy far lower, and a repulsive centre's field adds to it. Marcus's is (released − λ)²/4λ, for the mean relaxation energy λ, where the two are within twofold. A capture is inverted if it releases more than the final charge's relaxation energy. Light's energies are vertical ones, between the level and that band's edge. They're given where they lie in the gap and both charges keep the carrier on the defect, and don't show that it glows. A width is at half height, for a Gaussian. It takes one vibration along the line for all those in the cell, and so is narrower than they would give wherever soft and stiff ones both take part. A cross-section is for direct capture by many phonons alone, into one final structure, and is the coefficient over √(3kT/m), with the density-of-states mass. It leaves out capture through excited or hydrogen-like states, other vibrations, Auger capture and light, so a real one can be far larger. The carrier is taken to be in its band, though many oxides trap holes by themselves. A host's atom between the sites, with an empty site beside it, has sometimes just swung aside by about 1 Å, with its bonds whole. A small v is a vacancy.", "notes_with_values_in_HSE06_unless_they_name_another_method": ["This host has a very soft polar vibration, so its values depend more than most on the cell and the lattice.", "In this host HSE06 traps a hole with no defect, about 0.23 eV from its band's edge, and an electron about 0.21 eV from its own. So a defect binds one only by as much as its level is deeper than that.", "Some of these results are doubtful; see the notes after them."], "band_gap_eV": {"HSE06": 3.42, "DD-r²SCAN": 3.47, "HISS": 4.16, "r²SCAN": 2.22}, "level_above_valence_band_eV": {"HSE06": 0.43, "DD-r²SCAN": 0.51, "HISS": 0.76, "r²SCAN": 0.01}, "distance_between_the_minima_u½Å": {"HSE06": 4.07, "DD-r²SCAN": 3.55, "HISS": 4.18, "r²SCAN": 1.96}, "longest_move_of_an_atom_Å": {"HSE06": 0.18, "DD-r²SCAN": 0.16, "HISS": 0.2, "r²SCAN": 0.1}, "part_of_each_relaxation_energy_from_ions_beyond_the_cell_eV": 0.26, "states": [{"charge": 2, "net_spin_μB": 3, "structure_in_HSE06": "One Rh lies on a 6-fold site of Ti, with 6 O at 1.81 to 1.98 Å.", "relaxation_is_a_rough_one_from_an_extended_curve_in": "HSE06, DD-r²SCAN, HISS and r²SCAN", "relaxation_energy_eV": {"HSE06": 1.0, "DD-r²SCAN": 0.92, "HISS": 1.38, "r²SCAN": 0.66}, "phonon_energy_meV": {"HSE06": 27, "DD-r²SCAN": 28, "HISS": 35, "r²SCAN": 31}, "Huang_Rhys_factor": {"HSE06": 30.0, "DD-r²SCAN": 26.0, "HISS": 35.0, "r²SCAN": 15.0}}, {"charge": 1, "net_spin_μB": 2, "structure_in_HSE06": "One Rh lies on a 6-fold site of Ti, with 6 O at 1.82 to 2.00 Å.", "relaxation_energy_eV": {"HSE06": 0.82, "DD-r²SCAN": 0.82, "HISS": 0.8, "r²SCAN": 0.68}, "phonon_energy_meV": {"HSE06": 22, "DD-r²SCAN": 23, "HISS": 28, "r²SCAN": 30}, "Huang_Rhys_factor": {"HSE06": 29.0, "DD-r²SCAN": 28.0, "HISS": 22.0, "r²SCAN": 17.0}}], "electron_capture": {"reaction": "Rh_Ti(+2) + e⁻ → Rh_Ti(+1)", "centre": "attractive", "energy_released_eV": {"HSE06": 2.99, "DD-r²SCAN": 2.96, "HISS": 3.4, "r²SCAN": 2.2}, "barrier_rests_on_an_extended_curve_in": "HSE06 and DD-r²SCAN", "barrier_on_the_curves_eV": {"HISS": "over 2.5"}, "Marcus's_barrier_eV": {"HSE06": 1.19, "DD-r²SCAN": 1.26, "HISS": 1.22, "r²SCAN": 0.87}, "emitted_light_eV": {"HSE06": 2.17, "DD-r²SCAN": 2.14, "HISS": 2.6, "r²SCAN": 1.52}, "its_width_at_0_K_eV": {"HSE06": 0.43, "DD-r²SCAN": 0.44, "HISS": 0.41, "r²SCAN": 0.46}, "doubts_on_the_cross_section": "In HSE06 the capture releases over three times its relaxation energy, where one vibration gives far too little, and other routes usually take over. An attractive centre often captures much faster through its hydrogen-like states.", "direct_multiphonon_cross_section_at_300_K_cm²": {"HSE06": "under 1e-24", "DD-r²SCAN": "under 1e-24", "HISS": "under 1e-24", "r²SCAN": 1.2e-23}, "in_HSE06": {"coupling_eV_per_u½Å": 0.0048, "coupling_taken_at": "Rh_Ti(+2)", "Sommerfeld_factor_at_300_K": 1.3}}, "hole_capture": {"reaction": "Rh_Ti(+1) + h⁺ → Rh_Ti(+2)", "centre": "repulsive", "energy_released_eV": {"HSE06": 0.43, "DD-r²SCAN": 0.51, "HISS": 0.76, "r²SCAN": 0.01}, "barrier_rests_on_an_extended_curve_in": "HSE06, DD-r²SCAN, HISS and r²SCAN", "barrier_on_the_curves_eV": {"DD-r²SCAN": 0.05}, "Marcus's_barrier_eV": {"HSE06": 0.06, "DD-r²SCAN": 0.04, "HISS": 0.03, "r²SCAN": 0.16}, "absorbed_light_that_frees_the_carrier_eV": {"HSE06": 1.25, "DD-r²SCAN": 1.33, "HISS": 1.56, "r²SCAN": 0.7}, "doubts_on_the_cross_section": "The coupling along the line is very weak, as it is where symmetry forbids it, so other vibrations, or a band just past the edge, may carry the capture.", "direct_multiphonon_cross_section_at_300_K_cm²": {"HSE06": 7.4e-18, "DD-r²SCAN": 3.2e-17, "HISS": 5.5e-18, "r²SCAN": 1.1e-19}, "its_range_among_the_hybrids_in_decades": 0.8, "in_HSE06": {"coupling_eV_per_u½Å": 0.0025, "coupling_taken_at": "Rh_Ti(+2)", "Sommerfeld_factor_at_300_K": 0.79, "coefficient_at_300_K_cm³_per_s": 5.3e-11, "cross_section_cm²": {"150 K": 1.9e-18, "450 K": 1.3e-17}, "its_activation_energy_near_300_K_eV": 0.04}}, "agreement_between_methods": {"the_level_lies": {"in the gap's lower half": "HSE06, DD-r²SCAN, HISS and r²SCAN"}, "the_lower_barrier_on_the_curves_is": {"the hole's": "HSE06, DD-r²SCAN, HISS and r²SCAN"}, "the_electron's_capture_is": {"inverted": "HSE06, DD-r²SCAN, HISS and r²SCAN"}, "the_hole's_capture_is": {"not inverted": "HSE06, DD-r²SCAN, HISS and r²SCAN"}, "range_of_λ_among_the_hybrids_as_percent_of_its_mean": 23}, "atoms_in_HSE06": {"orbital_that_takes_the_carrier": "By Löwdin's projections at x = 0.5 and one k-point, which can make like atoms differ, it has 53% on Rh1 (mostly d), 11% on O2 (mostly p) and 11% on O1 (mostly p), and 2% on the half of the atoms that is furthest from the defect.", "bonds_and_near_distances_that_change_most_Å_from_+2_to_+1": ["O1–O2 2.74 → 2.99", "Ti2–O1 2.189 → 1.965", "O2–Ti1 2.189 → 1.966", "Ti6–O1 2.203 → 2.007", "Ti5–O2 2.204 → 2.008", "O6–Ti3 1.964 → 2.145", "O6–Ti4 1.976 → 2.146"], "columns": "atom | place at x = 0, in Å from the defect's middle | move to x = 1, in Å | moments at x = 0 and 1, in μB | Bader charges likewise", "nearest_atoms": ["Rh1 | 0.00 0.00 0.00 | -0.08 0.01 0.00 | 1.29 1.08 | 2.05 1.95", "O1 | 0.84 0.84 1.37 | 0.02 0.01 0.13 | 0.60 0.09 | -0.80 -1.09", "O2 | 0.84 0.84 -1.37 | 0.02 0.01 -0.13 | 0.60 0.09 | -0.80 -1.09", "O3 | -0.93 -0.93 -1.45 | 0.00 -0.01 -0.05 | 0.10 0.07 | -1.11 -1.09", "O4 | -0.93 -0.93 1.45 | 0.00 -0.01 0.05 | 0.10 0.07 | -1.11 -1.09", "O5 | 1.35 -1.45 0.00 | -0.02 0.03 0.00 | 0.02 0.06 | -1.11 -1.14", "O6 | -1.45 1.35 0.00 | 0.08 -0.06 0.00 | 0.02 0.39 | -1.11 -0.94", "Ti1 | -0.15 -0.13 -3.06 | 0.05 0.12 0.08 | 0.01 0.00 | 2.44 2.46", "Ti2 | -0.14 -0.14 3.06 | 0.04 0.13 -0.08 | 0.01 0.00 | 2.44 2.46", "Ti3 | -2.38 2.23 -1.49 | -0.05 0.10 -0.06 | 0.00 0.01 | 2.47 2.44", "Ti4 | -2.39 2.26 1.48 | -0.04 0.07 0.07 | 0.00 0.01 | 2.46 2.44", "Ti5 | 2.39 2.41 -1.47 | -0.14 -0.11 0.01 | 0.00 0.00 | 2.44 2.46", "Ti6 | 2.41 2.39 1.47 | -0.11 -0.14 -0.01 | 0.00 0.00 | 2.44 2.46"]}, "curves_in_HSE06": {"columns": "x | Q in u½Å | the cell's energy in eV above its own minimum, of Rh_Ti(+2) | of Rh_Ti(+1). Brackets mark a point that the curve leaves out, as one charge's electrons are changing their state there or before it, and a dash one that wasn't obtained.", "points": ["-1.09 | -4.43 | 2.631 | –", "-0.84 | -3.40 | 1.427 | (3.226)", "-0.58 | -2.35 | 0.626 | 2.048", "-0.35 | -1.41 | 0.207 | 1.281", "0.00 | 0.00 | 0.000 | 0.565", "0.25 | 1.02 | 0.080 | 0.291", "0.50 | 2.03 | 0.259 | 0.139", "0.75 | 3.05 | (0.306) | 0.044", "1.00 | 4.07 | (0.349) | 0.000", "1.48 | 6.01 | (0.680) | 0.311", "1.64 | 6.68 | (0.984) | 0.622", "1.90 | 7.74 | (1.779) | 1.435", "2.15 | 8.75 | – | 2.643"]}, "host_crystal": {"primitive_cell_Å": ["0.0000 0.0000 2.9532", "4.5962 0.0000 0.0000", "0.0000 4.5962 0.0000"], "supercell_matrix": [[3, 0, 2], [-3, 2, 0], [-3, 0, 2]], "nearest_image_Å": 12.8, "means_over_directions_in_r²SCAN": {"optical_permittivity": 7.0, "static_permittivity": 562.0, "mean_longitudinal_optical_phonon_meV": 95}, "masses_of_one_band_and_valley_in_HSE06": {"electron": {"density_of_states": 0.89, "harmonic_mean": 0.84}, "hole": {"density_of_states": 2.6, "harmonic_mean": 2.6}}}, "notes_on_the_results": {"notes_with_values_in_HSE06_unless_they_name_another_method": ["In HISS the bound on the electron's barrier holds only on this straight line. Two parabolas with the mean relaxation energy would cross at under half that height, so a bent path may be far lower.", "In HISS the carrier changes its orbital on the defect between the minima. The curves keep to one orbital, so barriers beyond that change are less sure.", "With no defect, this host traps two holes in HSE06 as an O–O bond, and this level is little deeper than that, if at all. "]}, "run_times": ["HSE06 relaxation and search for lower electronic states in our DFT code, 3 runs (144 atoms): 42 to 54 s each on one H100.", "HSE06 in our DFT code: both charges' relaxations, the points of both curves, and the searches for lower electronic states (144 atoms): 273 s on one H100.", "HSE06 relaxation of the perfect supercell, and band edges in the primitive cell, in our DFT code (144 atoms): 18 s on one H200.", "HSE06 electron–phonon couplings with the band edges in our DFT code (144 atoms): 86 s on one H100.", "DD-r²SCAN in our DFT code: both charges' relaxations, the points of both curves, and the searches for lower electronic states (144 atoms): 289 s on one H100.", "DD-r²SCAN relaxation of the perfect supercell, and band edges in the primitive cell, in our DFT code (144 atoms): 30 s on one H200.", "HISS in our DFT code: both charges' relaxations, the points of both curves, and the searches for lower electronic states (144 atoms): 380 s on one H100.", "HISS relaxation of the perfect supercell, and band edges in the primitive cell, in our DFT code (144 atoms): 29 s on one H100.", "r²SCAN in our DFT code: both charges' relaxations, the points of both curves, and the searches for lower electronic states (144 atoms): 1,351 s on 32 vCPUs (Intel Xeon 6975P-C).", "r²SCAN relaxation of the perfect supercell, and band edges in the primitive cell, in our DFT code (144 atoms): 14 s on 32 vCPUs (AMD EPYC)."]}